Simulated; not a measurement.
{"material": "amorphous SiO₂/largely crystalline HfO₂ with an oxide layer of 75% Y and 25% Eu", "family": "dipole layers between amorphous silica and largely crystalline hafnia", "design": {"dopant": "Y", "codopant": "Eu", "share": 25}, "added_cations_1e14_per_cm2": {"Eu": 1.81, "Y": 5.44}, "method": "Learned potentials made this structure. NEP89 quenched the two films, and PET-MAD relaxed them, and then, with every mass set to 25 u, melted the middle of the stack at 5000 K, held it at 3200 K for 4.5 ps, cooled it to 1400 K in 9 ps and then to 100 K, and relaxed it. r²SCAN in VASP at 420 eV (PAW, Γ point, dipole correction) then relaxed it for up to 12 steps, towards 0.12 eV/Å. Atoms tagged 0 stayed where the potentials put them, and those tagged 2 moved as one body. A threshold shift is the vacuum step of a blank, which is the same stack with a layer of HfO₂, less this stack's. The learned potential is poor for open 4f shells, so it melted Y in place of Eu, and only the DFT relaxation tells the two apart. There Eu is trivalent, with its 4f electrons held in the core, so their levels are left out of the gap. Our DFT code has no PAW file of Eu, Gd or Yb with 4f in the core, so VASP calculated these cells. The undoped ones are our DFT code's.", "check_against_measurements": "This method missed its check: for six elements, differences between mean shifts were 0.32 V off, where 0.25 was allowed and predicting no change gives 0.44. That supports a large change's direction, and not its size. The other quantities are unchecked. No measured shift was compared for Eu. Measured with Y alone, in other stacks: −0.14 V for 0.1 nm of its oxide, and −0.22 V for 0.7 nm (Zheng et al., IEEE Transactions on Electron Devices, 2022).", "limits": "There is no silicon channel, gate metal or fixed charge, and the layer was put at the interface by hand. The potentials have no explicit long-range electrostatics. PET-MAD's energies favour large dipoles more than r²SCAN's do, so it probably exaggerates differences between layers. The slab's free faces can set its gap. The melt's height is fixed by an assumed volume for each oxide, which the added thickness mostly repeats.", "note": "This is one small glass. Its step scatters from glass to glass by 0.6 to 1.2 V, depending on the layer, so only the mean of many is a prediction. A state's shares are of its weight inside VASP's PAW spheres, and another division would give other shares.", "zero_of_the_shifts": "The blank only adds HfO₂ to HfO₂, which should shift nothing, yet its vacuum step lies 0.26 ± 0.05 V from that of the stack with no layer, for an unknown cause. So the zero of these shifts is unsure by about that much, and those from the blank were mostly more negative than the measured ones.", "threshold_shift_of_all_cells_V": {"mean": -0.601, "standard_error": 0.073, "cells": 128, "mean_from_the_stack_with_no_layer": -0.336}, "r2SCAN": {"vacuum_step_hafnia_less_silica_eV": 0.518, "slab_gap_eV": 3.261, "highest_filled_state_shares": {"O": 0.91, "Si": 0.0, "Hf": 0.03, "Eu": 0.02, "Y": 0.04}, "lowest_empty_state_shares": {"O": 0.3, "Si": 0.12, "Hf": 0.01, "Eu": 0.02, "Y": 0.55}, "threshold_shift_V": -2.347, "largest_force_left_eV_per_angstrom": 1.608, "dopants": {"Eu": {"effective_coordination_number": 5.3, "oxygen_bond_angstrom": 2.294, "share_of_its_oxygens_on_Si": 0.0, "share_of_its_oxygens_on_Hf": 0.92}, "Y": {"effective_coordination_number": 5.26, "oxygen_bond_angstrom": 2.251, "share_of_its_oxygens_on_Si": 0.28, "share_of_its_oxygens_on_Hf": 0.76}}, "Si_O_Si_bridges": 43, "oxygens_on_one_Si": 10, "O_O_bonds": 0}, "structure_from_the_learned_potentials": {"cell_angstrom": [10.5, 10.5, 29.0], "elements": "O O Si O O Si O O O O Si Si O Si O O Si Si Si O Si O O O Si Si O O O O Si Si O O O O Si O O O O O Si O Si Si O Si O O O O Si O O O O O O O O Si O Si Si Si O O Si O O O O O Hf O O O O O O Hf Hf Hf Hf O Hf Hf O O O O O O O Hf O Hf O O O O O O Hf O Hf Hf O O Hf O Hf O O O O O Hf Hf Hf O O Hf O O O Hf O O O Hf Hf O O Hf O O O O Hf Hf O O Eu O O Y Eu O O Y O O O O Y O O Y Y Y O O", "tags": "10011100110111100111001010010100011010000001010000110001011001111111010121122121211112211111222221211221122211222122111111112222111221221211222211111111111111111111", "positions_angstrom": [[9.071, 3.314, 11.929], [4.109, 6.675, 7.231], [1.584, 4.051, 7.755], [4.195, 9.906, 12.99], [4.132, 5.588, 10.443], [2.646, 4.945, 10.658], [2.352, 7.379, 5.478], [8.678, 5.124, 7.372], [3.378, 1.297, 10.294], [8.792, 3.426, 9.473], [1.629, 8.667, 6.199], [8.666, 6.743, 12.055], [9.196, 10.404, 11.745], [1.775, 9.046, 9.291], [6.532, 10.388, 11.883], [1.655, 8.47, 7.825], [7.398, 9.168, 8.288], [7.761, 7.61, 16.27], [6.747, 5.668, 14.189], [2.924, 3.6, 11.566], [3.836, 0.393, 6.056], [2.869, 3.189, 7.287], [1.805, 8.204, 13.034], [0.127, 3.354, 7.59], [1.092, 7.409, 11.852], [7.943, 5.652, 6.008], [7.91, 9.407, 5.188], [10.139, 7.218, 12.544], [6.96, 10.434, 7.367], [1.006, 8.294, 10.467], [5.672, 6.67, 7.651], [6.789, 10.482, 5.747], [5.194, 10.15, 5.506], [1.481, 0.192, 9.098], [7.392, 7.254, 17.844], [5.534, 3.272, 6.413], [7.857, 9.64, 11.339], [0.074, 8.82, 5.711], [6.182, 8.06, 8.347], [6.534, 6.389, 6.32], [7.602, 4.289, 5.135], [2.514, 9.981, 5.804], [3.943, 3.288, 6.057], [3.384, 9.299, 9.53], [9.007, 8.393, 5.913], [5.412, 0.467, 12.885], [3.984, 0.674, 7.662], [2.973, 6.073, 6.225], [8.116, 2.613, 7.038], [3.692, 1.853, 5.302], [6.75, 4.523, 10.95], [1.84, 4.394, 9.348], [9.042, 3.619, 7.886], [3.614, 4.779, 5.403], [7.008, 1.477, 5.102], [5.598, 6.657, 13.723], [8.846, 6.849, 5.361], [1.73, 5.971, 11.47], [8.954, 5.796, 10.743], [8.65, 8.45, 7.512], [5.913, 5.393, 8.619], [3.186, 0.354, 9.038], [6.555, 8.68, 15.953], [8.369, 4.278, 10.873], [4.044, 2.535, 11.025], [5.469, 4.741, 10.0], [7.804, 8.066, 11.732], [0.976, 1.629, 12.555], [7.038, 2.917, 5.872], [7.794, 9.731, 9.71], [1.665, 5.462, 6.976], [4.911, 3.223, 9.853], [0.511, 6.0, 23.891], [4.027, 4.436, 18.07], [2.737, 4.292, 19.695], [8.151, 7.741, 21.883], [5.431, 0.745, 22.078], [4.507, 2.335, 16.452], [8.196, 2.489, 23.837], [1.655, 9.246, 19.328], [0.506, 2.5, 23.896], [0.962, 7.451, 15.05], [3.004, 7.791, 19.759], [0.168, 5.962, 18.478], [0.275, 2.538, 17.984], [0.504, 9.502, 23.898], [6.904, 4.24, 23.464], [8.199, 7.775, 19.762], [7.032, 6.067, 20.116], [2.965, 7.226, 15.228], [9.508, 5.893, 20.242], [4.123, 5.946, 20.27], [8.151, 4.238, 21.879], [8.196, 9.486, 23.843], [5.43, 4.245, 22.074], [1.653, 7.751, 23.469], [0.181, 0.748, 22.08], [2.548, 0.554, 19.722], [2.901, 7.756, 21.882], [3.312, 4.124, 14.581], [9.011, 2.479, 20.221], [8.151, 0.737, 21.884], [5.43, 7.748, 22.076], [6.562, 1.158, 18.566], [2.875, 0.844, 16.375], [0.179, 7.75, 22.082], [4.315, 2.496, 22.364], [6.902, 7.741, 23.467], [4.028, 9.546, 20.272], [2.968, 1.547, 14.445], [1.651, 0.75, 23.472], [8.2, 5.985, 23.838], [9.567, 2.495, 22.366], [4.153, 2.666, 20.161], [5.754, 2.494, 23.891], [2.947, 9.502, 23.842], [1.483, 0.756, 17.862], [1.543, 2.488, 19.679], [8.182, 4.334, 19.782], [8.202, 0.597, 19.671], [4.829, 2.788, 14.559], [9.439, 0.856, 18.078], [9.775, 7.759, 18.541], [5.171, 2.551, 18.39], [2.902, 4.248, 21.878], [2.952, 6.0, 23.833], [2.949, 2.503, 23.84], [9.569, 5.994, 22.365], [9.477, 4.253, 18.185], [1.487, 4.379, 17.963], [1.167, 7.035, 17.019], [9.565, 9.497, 22.369], [6.9, 0.74, 23.469], [7.001, 9.346, 19.473], [5.758, 5.994, 23.888], [4.319, 5.997, 22.36], [3.914, 0.792, 18.29], [0.181, 4.245, 22.08], [1.682, 6.147, 19.768], [9.369, 9.546, 20.31], [1.656, 4.248, 23.467], [4.314, 9.498, 22.367], [5.754, 9.493, 23.895], [2.902, 0.754, 21.885], [0.144, 9.466, 17.54], [6.622, 3.922, 18.601], [1.318, 9.742, 15.443], [1.993, 10.406, 13.421], [1.347, 3.32, 14.117], [8.015, 5.774, 13.136], [0.941, 2.529, 16.082], [2.737, 5.337, 16.294], [4.052, 9.848, 16.138], [7.394, 6.152, 15.606], [9.292, 8.078, 15.882], [0.908, 5.48, 14.785], [5.469, 9.61, 17.902], [5.902, 1.02, 14.287], [4.856, 1.982, 12.298], [10.097, 1.653, 11.041], [4.705, 8.354, 14.64], [5.62, 5.969, 18.568], [4.271, 7.701, 18.204], [6.252, 4.136, 14.363]]}, "structure_after_r2SCAN": {"cell_angstrom": [10.5, 10.5, 29.0], "elements": "O O Si O O Si O O O O Si Si O Si O O Si Si Si O Si O O O Si Si O O O O Si Si O O O O Si O O O O O Si O Si Si O Si O O O O Si O O O O O O O O Si O Si Si Si O O Si O O O O O Hf O O O O O O Hf Hf Hf Hf O Hf Hf O O O O O O O Hf O Hf O O O O O O Hf O Hf Hf O O Hf O Hf O O O O O Hf Hf Hf O O Hf O O O Hf O O O Hf Hf O O Hf O O O O Hf Hf O O Eu O O Y Eu O O Y O O O O Y O O Y Y Y O O", "tags": "10011100110111100111001010010100011010000001010000110001011001111111010121122121211112211111222221211221122211222122111111112222111221221211222211111111111111111111", "positions_angstrom": [[9.051, 3.317, 11.977], [4.109, 6.675, 7.231], [1.584, 4.051, 7.755], [4.863, 9.831, 13.226], [4.163, 5.48, 10.493], [2.683, 4.821, 10.708], [2.352, 7.379, 5.478], [8.678, 5.124, 7.372], [3.878, 1.03, 10.38], [8.737, 3.58, 9.464], [1.629, 8.667, 6.199], [8.827, 6.83, 12.266], [9.475, 10.351, 11.729], [1.97, 8.929, 9.314], [6.808, 10.568, 11.601], [1.655, 8.47, 7.825], [7.398, 9.168, 8.288], [8.934, 7.681, 16.473], [7.537, 5.58, 14.948], [3.01, 3.369, 11.457], [3.836, 0.393, 6.056], [2.869, 3.189, 7.287], [2.057, 8.22, 13.146], [0.127, 3.354, 7.59], [1.341, 7.36, 11.997], [7.943, 5.652, 6.008], [7.91, 9.407, 5.188], [10.341, 7.27, 12.54], [6.96, 10.434, 7.367], [1.353, 8.094, 10.513], [5.672, 6.67, 7.651], [6.789, 10.482, 5.747], [5.194, 10.15, 5.506], [1.753, 0.098, 9.283], [8.532, 7.752, 18.081], [5.534, 3.272, 6.413], [8.108, 9.657, 11.289], [0.074, 8.82, 5.711], [6.182, 8.06, 8.347], [6.534, 6.389, 6.32], [7.602, 4.289, 5.135], [2.514, 9.981, 5.804], [3.943, 3.288, 6.057], [3.612, 9.11, 9.386], [9.007, 8.393, 5.913], [5.885, 0.531, 12.848], [3.984, 0.674, 7.662], [2.973, 6.073, 6.225], [8.116, 2.613, 7.038], [3.692, 1.853, 5.302], [6.765, 4.603, 11.036], [1.851, 4.4, 9.362], [9.042, 3.619, 7.886], [3.614, 4.779, 5.403], [7.008, 1.477, 5.102], [6.091, 6.253, 15.181], [8.846, 6.849, 5.361], [1.87, 5.828, 11.667], [8.951, 5.816, 10.989], [8.65, 8.45, 7.512], [5.913, 5.393, 8.619], [3.419, 0.214, 9.104], [7.845, 8.75, 15.908], [8.384, 4.294, 10.913], [4.292, 2.413, 11.045], [5.527, 4.719, 10.011], [7.94, 8.156, 11.923], [1.44, 1.566, 13.269], [7.038, 2.917, 5.872], [8.016, 9.575, 9.676], [1.665, 5.462, 6.976], [5.072, 3.165, 9.847], [2.129, 6.03, 24.1], [5.551, 4.428, 18.24], [4.305, 4.328, 19.901], [9.769, 7.771, 22.092], [7.049, 0.775, 22.287], [5.784, 2.273, 16.651], [9.814, 2.519, 24.046], [3.186, 9.205, 19.706], [2.124, 2.53, 24.106], [1.908, 7.454, 15.362], [4.542, 7.752, 20.002], [1.689, 5.932, 18.747], [1.695, 2.538, 18.531], [2.122, 9.532, 24.107], [8.522, 4.27, 23.673], [9.605, 7.85, 20.008], [8.577, 6.112, 20.189], [3.873, 7.566, 15.083], [11.063, 5.886, 20.507], [5.716, 5.97, 20.462], [9.769, 4.268, 22.088], [9.814, 9.516, 24.052], [7.048, 4.275, 22.283], [3.271, 7.781, 23.678], [1.799, 0.778, 22.29], [4.094, 0.532, 20.039], [4.519, 7.786, 22.091], [4.424, 4.127, 14.833], [10.665, 2.518, 20.408], [9.769, 0.767, 22.094], [7.048, 7.778, 22.285], [8.022, 1.147, 18.754], [4.143, 0.91, 16.761], [1.797, 7.78, 22.291], [5.933, 2.526, 22.572], [8.52, 7.771, 23.676], [5.616, 9.528, 20.44], [4.004, 1.478, 14.776], [3.269, 0.78, 23.681], [9.818, 6.015, 24.046], [11.185, 2.525, 22.575], [5.763, 2.72, 20.379], [7.372, 2.524, 24.1], [4.565, 9.532, 24.051], [2.907, 0.745, 18.352], [3.124, 2.54, 20.041], [9.692, 4.375, 20.022], [9.635, 0.642, 19.938], [5.843, 2.746, 14.786], [10.845, 0.898, 18.365], [11.013, 7.582, 18.662], [6.646, 2.569, 18.577], [4.52, 4.278, 22.087], [4.57, 6.03, 24.042], [4.567, 2.533, 24.049], [11.187, 6.024, 22.574], [10.962, 4.284, 18.44], [2.998, 4.394, 18.244], [2.552, 7.089, 17.283], [11.183, 9.527, 22.578], [8.518, 0.77, 23.678], [8.429, 9.46, 19.937], [7.376, 6.024, 24.097], [5.937, 6.027, 22.569], [5.366, 0.848, 18.564], [1.799, 4.275, 22.289], [3.228, 6.172, 20.015], [10.913, 9.577, 20.433], [3.274, 4.278, 23.676], [5.932, 9.528, 22.576], [7.372, 9.523, 24.104], [4.52, 0.784, 22.094], [1.543, 9.442, 18.049], [8.125, 3.888, 18.885], [2.323, 9.707, 15.856], [2.747, 10.342, 13.89], [2.374, 3.307, 14.696], [8.231, 6.096, 13.564], [2.295, 2.382, 16.61], [4.286, 5.753, 16.353], [5.256, 9.846, 16.489], [8.482, 6.082, 16.172], [10.481, 7.941, 16.024], [2.02, 5.494, 15.172], [6.896, 9.586, 18.267], [6.746, 1.048, 14.088], [5.156, 1.995, 12.345], [10.397, 1.686, 11.879], [5.834, 8.499, 14.956], [7.116, 5.955, 18.648], [5.632, 7.623, 18.322], [7.41, 3.952, 14.86]]}, "run_times": ["melt and quench of 2 cells with the learned potential PET-MAD, 64 runs (164 atoms): 2,312 to 5,777 s each on 4 vCPUs (AMD EPYC, Intel Xeon).", "r²SCAN relaxation in VASP, 128 runs (164 atoms): 1,114 to 4,416 s each on 16 vCPUs (AMD EPYC, Intel Xeon).", "HSE06 single point in VASP, 4 runs (164 atoms): 1,417 to 2,151 s each on 16 vCPUs (AMD EPYC)."]}